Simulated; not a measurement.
{"formula": "AlVMoO7", "space_group": "Pnma", "property": "surface energy and band edges", "of": {"face": "(1 0 0)", "termination": "O, with MoO2 at 1.36 Å beneath it as cut"}, "method": {"name": "r²SCAN on a slab, with HSE06 for the band edges that are marked so", "program": "dft", "known_error": "In our tests on ten faces, ionisation energies were on average 0.4 eV off in HSE06 and 0.8 in r²SCAN, and up to 1.1 and 1.7 too low (MgO), and seven faces' affinities 0.3 and 0.4 eV off on average, and up to 0.9 and 1.2; the surface energy is untested."}, "notes": ["The band edges are the crystal's own, and leave out the face's states in the gap.", "The cut isn't flat, but goes round some atoms.", "The cut breaks 4.6 Al–O (1.86 Å) bonds per nm², for the two new faces together.", "The slab is bare and stoichiometric. A learned potential (PET-OMat) chose its cut and starting positions, from which r²SCAN relaxed it, with its middle held. A reconstruction may have been missed.", "The remaining notes are on the crystal's structure and ground state.", "In our tests on thirteen oxides of pentavalent V, the gap in r²SCAN was from 13% narrower than the measured one to 30% wider, and more often wider."], "values": {"surface_energy_J_per_m2": 0.39, "ionisation_energy_eV": 8.99, "electron_affinity_eV": 6.38, "ionisation_energy_hse06_eV": 9.76, "electron_affinity_hse06_eV": 5.9, "gap_at_face_eV": 2.08, "filled_surface_states_above_valence_top_eV": 0.53, "tensile_surface_stress_averaged_over_directions_N_per_m": 0.2, "outer_atoms_move_out_from_slab_middle_A": {"O": -0.09}}, "structure": {"cell": {"a": 12.788, "b": 5.372, "c": 8.171}, "sites": [["Al", "4c", 0.1123, 0.25, 0.2346], ["V", "4c", 0.0132, 0.25, 0.5695], ["Mo", "4c", 0.3555, 0.25, 0.454], ["O", "4c", 0.0921, 0.25, 0.7177], ["O", "4c", 0.2468, 0.25, 0.322], ["O", "4c", 0.4731, 0.25, 0.3423], ["O", "8d", 0.07, 0.0209, 0.4026], ["O", "8d", 0.1482, 0.008, 0.0848]], "relaxed_in": "r²SCAN", "starting_structure": "a measured one from the Crystallography Open Database", "slab": {"atoms": 80, "thickness_A": 25.6, "surface_cell": {"a": 5.37, "b": 8.17, "gamma": 90.0}}}, "ground_state": {"method": "r²SCAN", "program": "dft", "energy_above_hull_meV_per_atom": 1, "magnetic_order": "none"}, "run_times": {"this_property": ["The learned potential PET-OMat, first guess at the structure, which DFT may not use (40 atoms): 10 s on 4 vCPUs (Intel Xeon).", "The learned potential PET-OMat, screening and relaxations of candidate slabs, 5 runs: from 14 s (at most 128 atoms) to 16 min (at most 128 atoms, 12 faces) on 16 vCPUs, summing to 34 min.", "r²SCAN relaxation in a fixed cell, 2 runs (6 k-points, cell with vacuum): 37 s (40 atoms, 5 steps) and 2.3 min (80 atoms, 7 steps) on 4 vCPUs (Intel Xeon 6975P-C).", "r²SCAN single point, 4 runs: from 23 s (40 atoms, 24 k-points) to 89 s (80 atoms, 12 k-points, cell with vacuum) on 4 vCPUs (Intel Xeon 6975P-C), summing to 3.3 min.", "r²SCAN single point with band energies, 4 runs (cell with vacuum): from 40 s (80 atoms, 12 k-points, bands at 22 k-points) to 7.1 min (240 atoms, 3 k-points, bands at 10 k-points) on 16 vCPUs, summing to 13 min.", "HSE06 single point with band energies (40 atoms, 30 k-points, bands at 5 k-points): 45 s on 32 vCPUs (AMD EPYC).", "r²SCAN single point with band energies, 2 runs (40 atoms, bands at 1 k-point): 28 s (30 k-points) and 30 s (18 k-points) on 4 vCPUs (Intel Xeon).", "HSE06 single point (40 atoms, 6 k-points, cell with vacuum): 5.5 min on 16 vCPUs (AMD EPYC).", "r²SCAN relaxation in a fixed cell, 6 runs (cell with vacuum): from 22 s (80 atoms, 4 k-points, 7 steps) to 3.6 min (240 atoms, 2 k-points, 8 steps) on 16 vCPUs, summing to 9.2 min.", "r²SCAN single point, 10 runs: from 8 s (80 atoms, 2 k-points, cell with vacuum) to 85 s (160 atoms, 3 k-points, cell with vacuum) on 16 vCPUs, summing to 5.1 min.", "r²SCAN single point (40 atoms, 30 k-points): 46 s on 4 vCPUs (Intel Xeon).", "HSE06 single point, 3 runs (2 k-points, cell with vacuum): from 50 s (80 atoms) to 9.1 min (160 atoms) on 16 vCPUs, summing to 12 min.", "Together these used 22 vCPU-hours.", "These runs were for 4 cuts of its faces together."]}}